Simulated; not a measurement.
{"formula": "BeAl2O4", "space_group": "Pnma", "property": "the thermal expansion, the Grüneisen parameter, and the volume and bulk modulus when warm", "method": {"name": "quasi-harmonic phonons, starting from the crystal as relaxed in r²SCAN", "program": "The DFT code; the learned potential PET-OMAD; the learned potential PET-MAD; the learned potential PET-OMat", "settings": {"functional": "r2SCAN", "axes": false}, "run_in": "r²SCAN", "by_quantity": ["bulk modulus: r²SCAN, Reuss's bound at 300 K", "Grüneisen parameter: r²SCAN, quasi-harmonic to first order, at 300 K", "heat capacity: r²SCAN, quasi-harmonic to first order, at constant pressure, with the electrons' part, if any, at 300 K", "linear thermal expansion: r²SCAN, quasi-harmonic to first order, at 300 K; a mean over directions", "mean linear thermal expansion: r²SCAN, quasi-harmonic to first order; a mean over directions"], "in_general": "Phonons at a few wavevectors are calculated with the crystal pulled and pushed, after relaxing it in the chosen functional. Grüneisen's relation gives the expansion, at the volume of 0 K. Further anharmonicity and magnetic disorder are left out. For 50 simple crystals at 300 K, PBEsol and r²SCAN were typically 5–10% off measurement, and one time in ten a quarter off (Adachi, 2009; Corruccini and Gniewek, 1961; others). The DFT code gives the forces and stresses. Our own scripts take the compliance and the phonons by finite differences, and sum over the modes. Learned potentials, on structures that they relaxed, usually guide the choice of wavevectors and swelling.", "caveats": ["Learned potentials only chose its wavevectors and screened its stability.", "This first-order formula was chosen here over the full quasi-harmonic one because it matched measured expansions better, and this crystal may have been among those compared."]}, "caution": "Some of these results are doubtful; see the notes after them.", "values": {"mean_linear_thermal_expansion_at_300_K_by_r²SCAN_in_10⁻⁶/K": 5.7, "mean_linear_thermal_expansion_from_300_to_1000_K_by_r²SCAN_in_10⁻⁶/K": 8.0, "mean_Grüneisen_parameter_at_300_K_by_r²SCAN": 1.29, "thermal_pressure_coefficient_at_300_K_by_r²SCAN_in_MPa/K": 3.9, "Reuss_bulk_modulus_at_300_K_by_r²SCAN_in_GPa": "226.4 (and 235.8 at 0 K without vibrations)", "heat_capacity_at_constant_pressure_at_300_K_by_r²SCAN_in_J/(K·mol_of_atoms)": 15.1, "volume_at_300_K_with_vibrations_by_r²SCAN_in_Å³_per_atom": "8.23 (and 8.13 without them)", "mean_linear_thermal_expansion_at_300_K_in_the_full_quasi-harmonic_approximation_by_r²SCAN_in_10⁻⁶/K": 5.8, "share_of_the_positive_part_of_the_expansion_at_300_K_that_modes_with_a_negative_Grüneisen_parameter_cancel_by_r²SCAN_in_%": 0}, "structure": {"cell": {"a": 9.403, "b": 5.473, "c": 4.422}, "sites": [["Be", "4c", 0.0925, 0.25, 0.4328], ["Al", "4a", 0, 0, 0], ["Al", "4c", 0.2726, 0.25, 0.9949], ["O", "4c", 0.0903, 0.25, 0.7868], ["O", "4c", 0.4333, 0.25, 0.241], ["O", "8d", 0.1632, 0.0157, 0.2568]], "relaxed_in": "r²SCAN", "starting_structure": "a measured one from the Crystallography Open Database"}, "notes_on_the_results": {"notes": ["Thermal expansion, quasi-harmonic to first order, in the DFT code with r²SCAN. The phonons are frozen waves at one special wavevector, in a supercell of 56 atoms, with the crystal pulled and pushed by up to 0.8%. The wavevectors were chosen by the learned potentials PET-OMAD and PET-MAD, which give 6.0 and 6.3 × 10⁻⁶/K for the mean coefficient, on structures that the potentials relaxed and DFT didn't. In our tests on smaller cells such a set typically missed a denser one's mean coefficient by 1%, and one time in ten by 4%.", "At 300 K the mean linear coefficient is 5.7 × 10⁻⁶/K. The mean coefficient is 0.9 at 100 K, 3.6 at 200 K, 6.9 at 400 K, 7.7 at 500 K, 8.4 at 700 K, 8.9 at 1000 K and 9.1 at 1300 K, and averages 8.0 from 300 to 1000 K. The modes and the stiffness are kept as at 0 K, so a real crystal's coefficient usually rises further when hot.", "At 300 K the coefficient is the mean Grüneisen parameter, 1.29, times the heat capacity, 3.03 J/(K cm³), over three times the bulk modulus, 228.0 GPa by Reuss's bound, all at the volume that zero-point motion gives at 0 K. The first two multiply to the thermal pressure coefficient, by which the pressure rises at fixed volume: 3.90 MPa/K. The full quasi-harmonic approximation, which lets the crystal soften as it swells and here, as a simplification, takes each frequency as a straight line in the strain, gives 5.8 × 10⁻⁶/K, and in insulators tends to overshoot.", "The lowest third of the modes, at 325 cm⁻¹ on average and with 52% of their kinetic energy on Al, have a Grüneisen parameter of 1.36, and add 2.7 × 10⁻⁶/K to the mean coefficient. For the middle third (518 cm⁻¹, 71% on O) those are 1.27 and 1.9, and for the highest (762 cm⁻¹, 59% on O) 1.16 and 1.1. In our test, a finer set of wavevectors typically moved such a parameter by under 0.1, but by up to 0.4, and a frequency by up to 6%. No mode at these wavevectors has a negative Grüneisen parameter.", "Zero-point motion changes the static crystal's volume by +1.05%, and warming to 300 K by a further +0.22%, which makes 8.23 Å³ per atom. That takes the bulk modulus from the static crystal's 235.8 GPa to 226.4. The heat capacity at 300 K is 15.0 J/(K·mol of atoms) at constant volume, and 15.1 at constant pressure.", "The calculated modes' frequencies follow, in cm⁻¹ at the volume of 0 K, with each one's Grüneisen parameter under an even pressure in brackets. At q = (1/2, 1/2, 0): 4 × 208 (1.17), 4 × 218 (1.02), 4 × 329 (1.45), 4 × 346 (1.49), 4 × 363 (1.58), 4 × 387 (1.27), 4 × 421 (1.65), 4 × 456 (1.16), 4 × 479 (1.37), 4 × 497 (1.30), 4 × 516 (1.19), 4 × 544 (1.24), 4 × 560 (1.41), 4 × 577 (1.26), 4 × 626 (1.30), 4 × 663 (1.15), 4 × 683 (1.25), 4 × 732 (1.00), 4 × 785 (0.98), 4 × 903 (0.93), 4 × 939 (1.46). Here q is in the reciprocal axes of the conventional cell.", "In DFT the crystal is stable at the wavevectors that were calculated, near the volume that zero-point motion gives it, and hasn't been tested elsewhere. It is stable throughout the zone in the learned potentials PET-OMAD, PET-MAD and PET-OMat, on structures that the potentials relaxed and DFT didn't. Left out are defects, melting and other changes of phase, and any anharmonicity beyond the modes' shift with strain."], "on_the_method": {"caveats": ["The wavevectors were chosen by the learned potentials PET-OMAD and PET-MAD, which give 6.0 and 6.3 × 10⁻⁶/K for the mean coefficient, on structures that the potentials relaxed and DFT didn't. In our tests on smaller cells such a set typically missed a denser one's mean coefficient by 1%, and one time in ten by 4%.", "For the middle third (518 cm⁻¹, 71% on O) those are 1.27 and 1.9, and for the highest (762 cm⁻¹, 59% on O) 1.16 and 1.1. In our test, a finer set of wavevectors typically moved such a parameter by under 0.1, but by up to 0.4, and a frequency by up to 6%."]}}, "run_times": {"this_calculation": ["The learned potential PET-OMAD, relaxation, and quasi-harmonic phonons in supercells (28-atom unit cell): 4.1 min on 4 vCPUs (AMD EPYC).", "The learned potential PET-MAD, relaxation, and quasi-harmonic phonons in supercells (28-atom unit cell): 5.5 min on 4 vCPUs (AMD EPYC).", "The learned potential PET-OMat, relaxation, and quasi-harmonic phonons in supercells (28-atom unit cell): 4.1 min on 4 vCPUs (AMD EPYC).", "r²SCAN single point, 32 runs (28 atoms, 108 k-points): 12 to 46 s each on 4 vCPUs (Intel Xeon), summing to 13 min.", "r²SCAN single point, 22 runs (56 atoms, 24 k-points, 527 eV cutoff): 12 to 63 s each on 16 vCPUs, summing to 11 min.", "Together these used 4.6 vCPU-hours."]}}